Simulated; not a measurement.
{"material": "monolayer WSSe (Se side down) on Ru(0001)", "family": "contacts to monolayer semiconductors", "design": {"channel": "Se-down-WSSe", "contact": "Ru", "face": null}, "system": "monolayer WSSe (Se side down) on Ru(0001)", "channel": "WSSe (Se side down)", "contact": "Ru", "contact_structure": "hcp", "contact_face": "(0001)", "method": "One unstrained sheet on a slab of the contact, relaxed in r²SCAN+rVV10 by our DFT code, with 0.1 eV of Gaussian smearing, from a structure that the learned potential PET-MAD had chosen and relaxed. The free sheet's HSE06 band edges, with spin–orbit shifts from r²SCAN in VASP, are placed by the electrostatic potential at the sheet's innermost atoms. The values are the cells' weighted mean.", "check_against_measurements": {"summary": "Against published spectra of 18 monolayers on clean conductors (such as those of Bruix et al.), hole barriers were 0.20 eV off (root mean square, and 0.64 at worst), and the change from one channel to another 0.13 eV off, while three monolayer transistors' electron barriers (Xing et al. and Liu et al.) were 0.16 to 0.63 eV under the calculated ones. The change from one contact to another is much less sure: in those spectra it was 0.23 eV off, no better than predicting no change (0.20), and in devices, mostly of thicker flakes that were calculated as one sheet, it was 0.34 eV off against 0.42, a gain that rests on one laboratory's series, with only 5 of 14 large calculated changes measured at half their size or more. One more measured contact gave no result, as its relaxation didn't settle. A later comparison, with one spectrum each of MoSSe, WSSe, PtTe₂, phosphorene, arsenene and PbI₂ (such as that of Sakano et al.), was worse: their hole barriers were 0.38 eV off (0.73 for phosphorene), and a change of channel 0.41 eV, against 0.73 for predicting none. Beyond those, only the dichalcogenides of Mo and W, PtSe₂, InSe and GaSe were compared. The other properties, the metallic compounds and most of the other contacts weren't.", "properties": {"electron barrier": {"bar": "missed, with an error of 0.23 eV in a change of contact in spectra, against 0.20 for predicting no change, though it met the bar in devices and, over all the spectra, for a change of channel", "least_change_taken_as_resolved": "0.45 eV"}, "hole barrier": {"bar": "missed, with an error of 0.23 eV in a change of contact in spectra, against 0.20 for predicting no change, though it met the bar in devices and, over all the spectra, for a change of channel", "least_change_taken_as_resolved": "0.45 eV"}}, "failed": {"a barrier's change between two contacts, against spectra": "an error in a change of 0.23 eV, against a bar of 0.40 and 0.20 for predicting no change, though it beat that against devices"}}, "limits": "This is an ideal, clean and static contact to an undoped sheet, unlike a metal that is evaporated straight onto one. The free sheet's edges are moved rigidly, which leaves out the contact's screening of the gap and the mixing of their states. Barriers read from transistors can be far lower. Only pure Fe, Co and Ni have spin, and no charge density wave is looked for, though a contact's free top layer can relax into one. The sheet can shift one thin slab's work function by up to about 0.3 eV.", "notes": ["its edges are moved with the potential at its middle, so once carriers enter a band that lies on one side, the barriers can be off by about 0.3 eV"], "caution": "Some of these results are doubtful; see the notes after them.", "definitions": "The electron barrier is the sheet's conduction edge less the Fermi level, and the hole barrier the Fermi level less its valence edge. The spacing is between the two facing planes of atoms. The work of separation parts the two without letting either relax.", "free_sheet": {"structure": "Janus 2H", "lattice_A": [3.233, 3.233], "ionisation_energy_eV": 5.216, "electron_affinity_eV": 3.286}, "values": {"electron_barrier_eV": 0.986, "hole_barrier_eV": 0.944, "work_function_of_slab_underside_eV": 5.163, "vacuum_level_change_on_adding_sheet_eV": -0.203, "rigid_work_of_separation_J_per_m2": 1.191, "spacing_between_outer_planes_A": 2.482}, "cells": [{"contact_thickness": "5 planes", "contact_strains": [-0.0024, -0.0024], "area_A2": 81.47, "weight": 0.5, "values": {"electron_barrier_eV": 1.007, "hole_barrier_eV": 0.923, "work_function_of_slab_underside_eV": 5.166, "vacuum_level_change_on_adding_sheet_eV": -0.185, "rigid_work_of_separation_J_per_m2": 1.214, "spacing_between_outer_planes_A": 2.477}, "largest_force_eV_per_A": 0.017, "structure_from_learned_potential": {"cell_A": [[9.699, 0.0, 0.0], [-4.849, 8.4, 0.0], [0.0, 0.0, 28.25]], "symbols": ["W", "S", "Se", "W", "S", "Se", "W", "S", "Se", "W", "S", "Se", "W", "S", "Se", "W", "S", "Se", "W", "S", "Se", "W", "S", "Se", "W", "S", "Se", "Ru", "Ru", "Ru", "Ru", "Ru", "Ru", "Ru", "Ru", "Ru", "Ru", "Ru", "Ru", "Ru", "Ru", "Ru", "Ru", "Ru", "Ru", "Ru", "Ru", "Ru", "Ru", "Ru", "Ru", "Ru", "Ru", "Ru", "Ru", "Ru", "Ru", "Ru", "Ru", "Ru", "Ru", "Ru", "Ru", "Ru", "Ru", "Ru", "Ru", "Ru", "Ru", "Ru", "Ru", "Ru", "Ru", "Ru", "Ru", "Ru", "Ru", "Ru", "Ru", "Ru", "Ru", "Ru", "Ru", "Ru", "Ru", "Ru", "Ru", "Ru", "Ru", "Ru", "Ru", "Ru"], "positions_A": [[5.332, 8.25, 19.657], [5.356, 10.108, 21.215], [5.36, 10.168, 17.968], [3.739, 11.055, 19.703], [3.719, 12.912, 21.25], [3.72, 12.914, 18.002], [2.099, 13.824, 19.705], [2.075, 15.713, 21.216], [2.085, 15.674, 17.967], [8.542, 8.243, 19.687], [8.568, 10.113, 21.211], [8.566, 10.112, 17.945], [6.961, 11.069, 19.686], [6.965, 12.934, 21.216], [6.928, 12.947, 17.967], [5.318, 13.86, 19.706], [5.328, 15.735, 21.218], [5.274, 15.707, 17.971], [11.797, 8.243, 19.658], [11.813, 10.092, 21.214], [11.841, 10.118, 17.965], [10.198, 11.026, 19.684], [10.17, 12.896, 21.216], [10.219, 12.865, 17.969], [8.572, 13.845, 19.658], [8.567, 15.713, 21.185], [8.566, 15.712, 17.91], [-0.016, 0.001, 15.411], [2.619, 0.651, 15.419], [0.73, 2.552, 15.461], [-1.118, 4.521, 15.492], [-2.975, 6.501, 15.46], [5.219, 1.293, 15.417], [3.36, 3.224, 15.417], [1.527, 5.141, 15.459], [-0.334, 7.106, 15.463], [7.797, 1.923, 15.457], [5.952, 3.907, 15.461], [4.117, 5.831, 15.411], [2.251, 7.736, 15.412], [-0.373, 1.508, 13.382], [2.238, 2.154, 13.382], [0.373, 4.092, 13.382], [-1.492, 6.03, 13.382], [-3.357, 7.969, 13.382], [4.85, 2.8, 13.382], [2.984, 4.738, 13.382], [1.119, 6.677, 13.382], [4.103, 0.215, 13.382], [7.461, 3.446, 13.382], [5.596, 5.384, 13.382], [3.73, 7.323, 13.382], [6.715, 0.862, 13.382], [0.0, 0.0, 11.218], [2.611, 0.646, 11.218], [0.746, 2.584, 11.218], [-1.119, 4.523, 11.218], [-2.984, 6.461, 11.218], [5.222, 1.292, 11.218], [3.357, 3.231, 11.218], [1.492, 5.169, 11.218], [-0.373, 7.107, 11.218], [7.834, 1.938, 11.218], [5.969, 3.877, 11.218], [4.103, 5.815, 11.218], [2.238, 7.753, 11.218], [-0.373, 1.508, 9.061], [2.238, 2.154, 9.061], [0.373, 4.092, 9.061], [-1.492, 6.03, 9.061], [-3.357, 7.969, 9.061], [4.85, 2.8, 9.061], [2.984, 4.738, 9.061], [1.119, 6.677, 9.061], [4.103, 0.215, 9.061], [7.461, 3.446, 9.061], [5.596, 5.384, 9.061], [3.73, 7.323, 9.061], [6.715, 0.862, 9.061], [0.0, 0.0, 7.0], [2.611, 0.646, 7.0], [0.746, 2.584, 7.0], [-1.119, 4.523, 7.0], [-2.984, 6.461, 7.0], [5.222, 1.292, 7.0], [3.357, 3.231, 7.0], [1.492, 5.169, 7.0], [-0.373, 7.107, 7.0], [7.834, 1.938, 7.0], [5.969, 3.877, 7.0], [4.103, 5.815, 7.0], [2.238, 7.753, 7.0]]}, "structure_after_dft": {"cell_A": [[9.699, 0.0, 0.0], [-4.849, 8.4, 0.0], [0.0, 0.0, 28.25]], "symbols": ["W", "S", "Se", "W", "S", "Se", "W", "S", "Se", "W", "S", "Se", "W", "S", "Se", "W", "S", "Se", "W", "S", "Se", "W", "S", "Se", "W", "S", "Se", "Ru", "Ru", "Ru", "Ru", "Ru", "Ru", "Ru", "Ru", "Ru", "Ru", "Ru", "Ru", "Ru", "Ru", "Ru", "Ru", "Ru", "Ru", "Ru", "Ru", "Ru", "Ru", "Ru", "Ru", "Ru", "Ru", "Ru", "Ru", "Ru", "Ru", "Ru", "Ru", "Ru", "Ru", "Ru", "Ru", "Ru", "Ru", "Ru", "Ru", "Ru", "Ru", "Ru", "Ru", "Ru", "Ru", "Ru", "Ru", "Ru", "Ru", "Ru", "Ru", "Ru", "Ru", "Ru", "Ru", "Ru", "Ru", "Ru", "Ru", "Ru", "Ru", "Ru", "Ru", "Ru"], "positions_A": [[5.336, 8.252, 19.601], [5.367, 10.104, 21.16], [5.359, 10.181, 17.918], [3.739, 11.051, 19.672], [3.719, 12.914, 21.208], [3.72, 12.915, 17.983], [2.096, 13.828, 19.673], [2.076, 15.724, 21.162], [2.088, 15.663, 17.921], [8.543, 8.252, 19.634], [8.568, 10.115, 21.155], [8.567, 10.115, 17.848], [6.968, 11.067, 19.634], [6.974, 12.932, 21.163], [6.917, 12.953, 17.92], [5.323, 13.863, 19.674], [5.328, 15.748, 21.162], [5.266, 15.701, 17.921], [11.797, 8.247, 19.601], [11.806, 10.087, 21.162], [11.851, 10.127, 17.918], [10.194, 11.025, 19.633], [10.16, 12.891, 21.161], [10.231, 12.862, 17.919], [8.572, 13.844, 19.602], [8.568, 15.714, 21.118], [8.568, 15.713, 17.833], [-0.038, -0.007, 15.404], [2.614, 0.655, 15.411], [0.718, 2.547, 15.447], [-1.12, 4.522, 15.476], [-2.981, 6.514, 15.449], [5.215, 1.289, 15.41], [3.363, 3.225, 15.41], [1.535, 5.139, 15.448], [-0.326, 7.104, 15.449], [7.786, 1.915, 15.447], [5.948, 3.918, 15.448], [4.116, 5.853, 15.405], [2.266, 7.725, 15.404], [-0.373, 1.508, 13.378], [2.238, 2.154, 13.378], [0.373, 4.092, 13.378], [-1.492, 6.03, 13.378], [-3.357, 7.969, 13.378], [4.85, 2.8, 13.378], [2.984, 4.738, 13.378], [1.119, 6.677, 13.378], [4.103, 0.215, 13.378], [7.461, 3.446, 13.378], [5.596, 5.384, 13.378], [3.73, 7.323, 13.378], [6.715, 0.862, 13.378], [0.0, 0.0, 11.232], [2.611, 0.646, 11.232], [0.746, 2.584, 11.232], [-1.119, 4.523, 11.232], [-2.984, 6.461, 11.232], [5.222, 1.292, 11.232], [3.357, 3.231, 11.232], [1.492, 5.169, 11.232], [-0.373, 7.107, 11.232], [7.834, 1.938, 11.232], [5.969, 3.877, 11.232], [4.103, 5.815, 11.232], [2.238, 7.753, 11.232], [-0.373, 1.508, 9.09], [2.238, 2.154, 9.09], [0.373, 4.092, 9.09], [-1.492, 6.03, 9.09], [-3.357, 7.969, 9.09], [4.85, 2.8, 9.09], [2.984, 4.738, 9.09], [1.119, 6.677, 9.09], [4.103, 0.215, 9.09], [7.461, 3.446, 9.09], [5.596, 5.384, 9.09], [3.73, 7.323, 9.09], [6.715, 0.862, 9.09], [0.0, 0.0, 7.046], [2.611, 0.646, 7.046], [0.746, 2.584, 7.046], [-1.119, 4.523, 7.046], [-2.984, 6.461, 7.046], [5.222, 1.292, 7.046], [3.357, 3.231, 7.046], [1.492, 5.169, 7.046], [-0.373, 7.107, 7.046], [7.834, 1.938, 7.046], [5.969, 3.877, 7.046], [4.103, 5.815, 7.046], [2.238, 7.753, 7.046]]}}, {"contact_thickness": "6 planes", "contact_strains": [-0.0024, -0.0024], "area_A2": 81.47, "weight": 0.5, "values": {"electron_barrier_eV": 0.966, "hole_barrier_eV": 0.964, "work_function_of_slab_underside_eV": 5.16, "vacuum_level_change_on_adding_sheet_eV": -0.221, "rigid_work_of_separation_J_per_m2": 1.168, "spacing_between_outer_planes_A": 2.487}, "largest_force_eV_per_A": 0.02, "structure_from_learned_potential": {"cell_A": [[9.699, 0.0, 0.0], [-4.849, 8.4, 0.0], [0.0, 0.0, 30.39]], "symbols": ["W", "S", "Se", "W", "S", "Se", "W", "S", "Se", "W", "S", "Se", "W", "S", "Se", "W", "S", "Se", "W", "S", "Se", "W", "S", "Se", "W", "S", "Se", "Ru", "Ru", "Ru", "Ru", "Ru", "Ru", "Ru", "Ru", "Ru", "Ru", "Ru", "Ru", "Ru", "Ru", "Ru", "Ru", "Ru", "Ru", "Ru", "Ru", "Ru", "Ru", "Ru", "Ru", "Ru", "Ru", "Ru", "Ru", "Ru", "Ru", "Ru", "Ru", "Ru", "Ru", "Ru", "Ru", "Ru", "Ru", "Ru", "Ru", "Ru", "Ru", "Ru", "Ru", "Ru", "Ru", "Ru", "Ru", "Ru", "Ru", "Ru", "Ru", "Ru", "Ru", "Ru", "Ru", "Ru", "Ru", "Ru", "Ru", "Ru", "Ru", "Ru", "Ru", "Ru", "Ru", "Ru", "Ru", "Ru", "Ru", "Ru", "Ru", "Ru", "Ru", "Ru", "Ru", "Ru", "Ru"], "positions_A": [[3.718, 5.433, 21.8], [3.714, 7.302, 23.325], [3.713, 7.3, 20.051], [2.094, 8.232, 21.798], [2.11, 10.081, 23.354], [2.137, 10.107, 20.104], [0.494, 11.015, 21.825], [0.467, 12.884, 23.357], [0.516, 12.854, 20.11], [6.944, 5.413, 21.846], [6.92, 7.302, 23.357], [6.931, 7.262, 20.109], [5.328, 8.238, 21.798], [5.351, 10.096, 23.355], [5.355, 10.157, 20.108], [3.734, 11.044, 21.843], [3.715, 12.901, 23.39], [3.716, 12.904, 20.142], [10.164, 5.45, 21.846], [10.174, 7.324, 23.359], [10.119, 7.297, 20.112], [8.538, 8.231, 21.829], [8.563, 10.102, 23.352], [8.56, 10.1, 20.087], [6.956, 11.057, 21.826], [6.96, 12.923, 23.357], [6.924, 12.936, 20.108], [-0.016, 0.002, 17.55], [2.62, 0.651, 17.559], [0.73, 2.552, 17.6], [-1.118, 4.52, 17.633], [-2.975, 6.501, 17.601], [5.22, 1.292, 17.557], [3.36, 3.225, 17.557], [1.526, 5.141, 17.599], [-0.334, 7.106, 17.604], [7.797, 1.922, 17.597], [5.952, 3.906, 17.602], [4.117, 5.832, 17.552], [2.251, 7.736, 17.552], [-0.373, 1.508, 15.523], [2.238, 2.154, 15.523], [0.373, 4.092, 15.523], [-1.492, 6.03, 15.523], [-3.357, 7.969, 15.523], [4.85, 2.8, 15.523], [2.984, 4.738, 15.523], [1.119, 6.677, 15.523], [4.103, 0.215, 15.523], [7.461, 3.446, 15.523], [5.596, 5.384, 15.523], [3.73, 7.323, 15.523], [6.715, 0.862, 15.523], [0.0, 0.0, 13.352], [2.611, 0.646, 13.352], [0.746, 2.584, 13.352], [-1.119, 4.523, 13.352], [-2.984, 6.461, 13.352], [5.222, 1.292, 13.352], [3.357, 3.231, 13.352], [1.492, 5.169, 13.352], [-0.373, 7.107, 13.352], [7.834, 1.938, 13.352], [5.969, 3.877, 13.352], [4.103, 5.815, 13.352], [2.238, 7.753, 13.352], [-0.373, 1.508, 11.226], [2.238, 2.154, 11.226], [0.373, 4.092, 11.226], [-1.492, 6.03, 11.226], [-3.357, 7.969, 11.226], [4.85, 2.8, 11.226], [2.984, 4.738, 11.226], [1.119, 6.677, 11.226], [4.103, 0.215, 11.226], [7.461, 3.446, 11.226], [5.596, 5.384, 11.226], [3.73, 7.323, 11.226], [6.715, 0.862, 11.226], [0.0, 0.0, 9.06], [2.611, 0.646, 9.06], [0.746, 2.584, 9.06], [-1.119, 4.523, 9.06], [-2.984, 6.461, 9.06], [5.222, 1.292, 9.06], [3.357, 3.231, 9.06], [1.492, 5.169, 9.06], [-0.373, 7.107, 9.06], [7.834, 1.938, 9.06], [5.969, 3.877, 9.06], [4.103, 5.815, 9.06], [2.238, 7.753, 9.06], [-0.373, 1.508, 7.0], [2.238, 2.154, 7.0], [0.373, 4.092, 7.0], [-1.492, 6.03, 7.0], [-3.357, 7.969, 7.0], [4.85, 2.8, 7.0], [2.984, 4.738, 7.0], [1.119, 6.677, 7.0], [4.103, 0.215, 7.0], [7.461, 3.446, 7.0], [5.596, 5.384, 7.0], [3.73, 7.323, 7.0], [6.715, 0.862, 7.0]]}, "structure_after_dft": {"cell_A": [[9.699, 0.0, 0.0], [-4.849, 8.4, 0.0], [0.0, 0.0, 30.39]], "symbols": ["W", "S", "Se", "W", "S", "Se", "W", "S", "Se", "W", "S", "Se", "W", "S", "Se", "W", "S", "Se", "W", "S", "Se", "W", "S", "Se", "W", "S", "Se", "Ru", "Ru", "Ru", "Ru", "Ru", "Ru", "Ru", "Ru", "Ru", "Ru", "Ru", "Ru", "Ru", "Ru", "Ru", "Ru", "Ru", "Ru", "Ru", "Ru", "Ru", "Ru", "Ru", "Ru", "Ru", "Ru", "Ru", "Ru", "Ru", "Ru", "Ru", "Ru", "Ru", "Ru", "Ru", "Ru", "Ru", "Ru", "Ru", "Ru", "Ru", "Ru", "Ru", "Ru", "Ru", "Ru", "Ru", "Ru", "Ru", "Ru", "Ru", "Ru", "Ru", "Ru", "Ru", "Ru", "Ru", "Ru", "Ru", "Ru", "Ru", "Ru", "Ru", "Ru", "Ru", "Ru", "Ru", "Ru", "Ru", "Ru", "Ru", "Ru", "Ru", "Ru", "Ru", "Ru", "Ru", "Ru"], "positions_A": [[3.716, 5.433, 21.746], [3.714, 7.303, 23.263], [3.714, 7.3, 19.978], [2.094, 8.236, 21.744], [2.103, 10.08, 23.3], [2.141, 10.115, 20.054], [0.487, 11.015, 21.775], [0.458, 12.882, 23.301], [0.52, 12.854, 20.058], [6.939, 5.419, 21.807], [6.923, 7.31, 23.302], [6.935, 7.256, 20.06], [5.331, 8.238, 21.744], [5.358, 10.092, 23.299], [5.355, 10.16, 20.054], [3.733, 11.037, 21.804], [3.715, 12.901, 23.338], [3.716, 12.904, 20.116], [10.171, 5.451, 21.806], [10.175, 7.333, 23.301], [10.117, 7.295, 20.06], [8.542, 8.242, 21.777], [8.563, 10.103, 23.3], [8.562, 10.102, 20.001], [6.962, 11.051, 21.775], [6.965, 12.918, 23.302], [6.917, 12.936, 20.057], [-0.037, -0.005, 17.535], [2.612, 0.656, 17.543], [0.718, 2.554, 17.574], [-1.12, 4.521, 17.605], [-2.983, 6.51, 17.579], [5.215, 1.286, 17.542], [3.364, 3.226, 17.542], [1.532, 5.144, 17.577], [-0.332, 7.099, 17.577], [7.791, 1.914, 17.576], [5.954, 3.914, 17.576], [4.118, 5.853, 17.537], [2.264, 7.724, 17.535], [-0.373, 1.508, 15.514], [2.238, 2.154, 15.514], [0.373, 4.092, 15.514], [-1.492, 6.03, 15.514], [-3.357, 7.969, 15.514], [4.85, 2.8, 15.514], [2.984, 4.738, 15.514], [1.119, 6.677, 15.514], [4.103, 0.215, 15.514], [7.461, 3.446, 15.514], [5.596, 5.384, 15.514], [3.73, 7.323, 15.514], [6.715, 0.862, 15.514], [0.0, 0.0, 13.378], [2.611, 0.646, 13.378], [0.746, 2.584, 13.378], [-1.119, 4.523, 13.378], [-2.984, 6.461, 13.378], [5.222, 1.292, 13.378], [3.357, 3.231, 13.378], [1.492, 5.169, 13.378], [-0.373, 7.107, 13.378], [7.834, 1.938, 13.378], [5.969, 3.877, 13.378], [4.103, 5.815, 13.378], [2.238, 7.753, 13.378], [-0.373, 1.508, 11.224], [2.238, 2.154, 11.224], [0.373, 4.092, 11.224], [-1.492, 6.03, 11.224], [-3.357, 7.969, 11.224], [4.85, 2.8, 11.224], [2.984, 4.738, 11.224], [1.119, 6.677, 11.224], [4.103, 0.215, 11.224], [7.461, 3.446, 11.224], [5.596, 5.384, 11.224], [3.73, 7.323, 11.224], [6.715, 0.862, 11.224], [0.0, 0.0, 9.094], [2.611, 0.646, 9.094], [0.746, 2.584, 9.094], [-1.119, 4.523, 9.094], [-2.984, 6.461, 9.094], [5.222, 1.292, 9.094], [3.357, 3.231, 9.094], [1.492, 5.169, 9.094], [-0.373, 7.107, 9.094], [7.834, 1.938, 9.094], [5.969, 3.877, 9.094], [4.103, 5.815, 9.094], [2.238, 7.753, 9.094], [-0.373, 1.508, 7.051], [2.238, 2.154, 7.051], [0.373, 4.092, 7.051], [-1.492, 6.03, 7.051], [-3.357, 7.969, 7.051], [4.85, 2.8, 7.051], [2.984, 4.738, 7.051], [1.119, 6.677, 7.051], [4.103, 0.215, 7.051], [7.461, 3.446, 7.051], [5.596, 5.384, 7.051], [3.73, 7.323, 7.051], [6.715, 0.862, 7.051]]}}], "notes_on_the_results": {"notes": ["the sheet is polar, so its ionisation energy and affinity are those of the side that faces the contact; on the free sheet's far side the vacuum level differs from that side's by +0.71 eV, in r²SCAN", "the sheet is chemically bound, by over 1 J/m², so mixed states may lie in its gap, and the barriers only say where the free sheet's edges would lie"]}, "run_times": ["starting structure from the learned potential PET-MAD, 2 runs (92 to 105 atoms): 45 to 55 s each on 16 vCPUs (AMD EPYC, Intel Xeon).", "r²SCAN+rVV10 relaxation in our DFT code (92 atoms): 570 s on 16 vCPUs (AMD EPYC).", "r²SCAN+rVV10 single point in our DFT code, 2 runs (92 to 105 atoms): 178 to 442 s each on 60 vCPUs (AMD EPYC, Intel Xeon).", "r²SCAN+rVV10 single points on the whole and its two parts in our DFT code (92 atoms): 478 s on 16 vCPUs (AMD EPYC).", "r²SCAN+rVV10 relaxation in our DFT code (105 atoms): 617 s on 60 vCPUs (Intel Xeon).", "r²SCAN+rVV10 single points on the whole and its two parts in our DFT code (105 atoms): 152 s on 60 vCPUs (AMD EPYC)."]}